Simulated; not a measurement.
{"step": "CH3CH2OH* → CH3CHOH* + H*", "face": "Rh(111)", "about": "Part of a network of reactions for the thermal atomic layer deposition of Rh on itself. The slab was cut from the crystal at rev-vdW-DF2's lattice (a = 3.811 Å), and is 6.6 Å thick, with its lowest 50% of atoms held. In rev-vdW-DF2's tests of this slab with Cl, CO and an adatom, a finer k-mesh than the energies' moved an energy of adsorption by up to 0.01 eV (0.6%), a wider cell (where the site was the same) by 0.04 eV (2.1%), and more held layers by 0.06 eV (3.0%), where the percentages are of those energies' mean size. The clean slab has no moment in rev-vdW-DF2, but r²SCAN+rVV10 has a magnetic state that is 3 meV an atom lower, which isn't used.", "method": "Plane-wave PAW DFT in our DFT code. rev-vdW-DF2 made the structures and vibrations, from starts that learned potentials proposed, and r²SCAN+rVV10, optB88-vdW and RPBE are single points on those structures. optB88-vdW is close kin to rev-vdW-DF2, so their agreement shows little, and RPBE has no dispersion, so it binds large fragments too weakly. A star marks what is adsorbed. Each fragment is alone in its cell on a clean face, where a film that grows is crowded and rough. Energies are electronic, with no zero-point energy unless they say so. The slab is Rh64, with its lowest 32 atoms held, in a cell of 1.01 nm² by 25 Å, with a dipole correction. Its k-mesh is 2×2 shifted for structures and 3×3 shifted for energies, which are extrapolated from a Gaussian smearing of 0.2 eV. Each energy had a search for lower electronic states. rev-vdW-DF2's also tested for a magnet, and the other methods have spin only where it found one. Wavenumbers are with the slab held still, so by the reduced mass the stretch of a bond to one of its atoms is too low, by up to about half where that atom is much the lighter. Reactants and products are each at their lowest found, and apart, from runs that aren't among those timed here. Free molecules and solids were relaxed in rev-vdW-DF2 too, in cells and meshes of their own, and each method has one cutoff for them and the slab. Atoms count as bonded within 1.22 times the sum of their covalent radii plus 0.1 Å, and hollows of different stacking aren't told apart.", "search": "The learned potential PET-MAD began 18 scans and 40 guesses with the bonds half made, and refined the lowest, which it also tried at 24 other places. Another learned potential climbed from 32 copies of the lowest tops. DFT tried 4 of the lowest paths, and a lower one may exist. Moves between sites and conformers are taken to be faster than the step. One calculator jumped between all these structures, which is the likely cause of any warning on its trajectory's energy.", "known_errors": ["Against 15 barriers of small molecules on Ru, Rh, Ir and NiAl, derived from measurements (three are those of functionals that match molecular beams, one of them RPBE), the mean absolute error was 0.41 eV (46% of the mean size) in rev-vdW-DF2, 0.50 (55%) in r²SCAN+rVV10, 0.35 (39%) in optB88-vdW and 0.16 (18%) in RPBE. On average rev-vdW-DF2 put the 7 from the gas 0.56 eV (77%) too low, the 5 splittings on the surface 0.29 eV (31%) too low and the 3 recombinations 0.28 eV (22%) too high. In rev-vdW-DF2, 29 differences between them of over 0.2 eV (0.87 on average) were 58% off, and 86% had the right sign. So rev-vdW-DF2 missed our pass mark (0.2 eV and 25%, with differences under 50% off and 85% right in sign). RPBE met it. Trends between faces are barely tested. No measured case had a halogen, a precursor or a large ligand, or was on Mo or a silicide.", "A random 162 steps were searched again on PET-MAD alone, about three times as hard and from another seed. In rev-vdW-DF2 its top was over 0.1 eV lower (about 14% of a typical barrier) in 24, and that much higher in 11. Only 10 of the lower ones were converged saddles that lead to the products, and those were at most 0.5 eV lower.", "As a test of the program alone, VASP made r²SCAN+rVV10 single points on the same structures for 1099 steps of smaller fragments without spin. Its barriers differed from our DFT code's by a mean 0.004 eV (0.6% of their mean size), and by at most 0.03."], "outcome": "The top is a saddle that was converged on DFT's forces, with a negative curvature along its mode. DFT relaxations from its two sides gave the structures before and after it. Those could stop at 0.05 eV/Å, so either may be a shelf and no true minimum.", "top_above_the_reactants_eV": {"rev-vdW-DF2": 0.68, "r²SCAN+rVV10": 0.71, "optB88-vdW": 0.77, "RPBE": 0.73, "range": "0.09 eV, 12% of their mean size (0.09 eV without RPBE)"}, "top_above_the_free_molecule_eV": {"rev-vdW-DF2": -0.08, "r²SCAN+rVV10": -0.24, "optB88-vdW": -0.04, "RPBE": 0.78, "range": "1.02 eV, 358% of their mean size (0.20 eV without RPBE)", "signs": "differ, but only by RPBE's"}, "reaction_energy_eV": {"rev-vdW-DF2": -0.14, "r²SCAN+rVV10": -0.23, "optB88-vdW": -0.05, "RPBE": 0.11, "range": "0.34 eV, 257% of their mean size (0.18 eV without RPBE)", "signs": "differ, but only by RPBE's"}, "rates": {"about": "By transition-state theory, at kT/h over the highest in free energy of the top and the two sides, with no tunnelling, diffusion or count of equivalent paths. Where two fragments meet, a constant is per site, and is to be multiplied by both coverages. The adsorbate's atoms vibrate harmonically on a rigid slab, with imaginary modes and those under 50 cm⁻¹ raised to that, which understates the entropy of what is loosely bound.", "°C": [200, 300, 400], "forward": {"rev-vdW-DF2_zero_point_change_to_the_top_eV": -0.18, "rev-vdW-DF2_prefactor_over_the_top_at_300_°C_per_s": "6.0e+12", "log10_rate_constant_per_s": {"rev-vdW-DF2": [7.4, 8.4, 9.1], "r²SCAN+rVV10": [7.0, 8.1, 8.8], "optB88-vdW": [6.4, 7.6, 8.4], "RPBE": [6.8, 7.9, 8.7], "range": [1.0, 0.8, 0.7], "range_without_RPBE": [1.0, 0.8, 0.7]}}, "backward": {"rev-vdW-DF2_zero_point_change_to_the_top_eV": -0.03, "rev-vdW-DF2_prefactor_over_the_top_at_300_°C_per_s": "6.6e+13", "log10_rate_constant_per_s": {"rev-vdW-DF2": [5.4, 7.0, 8.0], "r²SCAN+rVV10": [4.0, 5.8, 7.1], "optB88-vdW": [5.4, 6.9, 8.0], "RPBE": [7.5, 8.7, 9.5], "range": [3.5, 2.9, 2.4], "range_without_RPBE": [1.4, 1.2, 0.9]}}, "from_the_gas": {"about": "Of an ideal gas that is trapped at every collision, and then either leaves or takes this step, on 15 sites a nm².", "collisions_per_site_and_s_at_10_Pa": [12000.0, 11000.0, 10000.0], "log10_chance_per_collision": {"rev-vdW-DF2": [-1.5, -1.7, -1.9], "r²SCAN+rVV10": [-0.2, -0.5, -0.8], "optB88-vdW": [-1.9, -2.0, -2.1], "RPBE": [-10.6, -9.2, -8.3], "range": [10.4, 8.7, 7.5], "range_without_RPBE": [1.7, 1.5, 1.3]}}}, "in_rev-vdW-DF2": {"apart": {"CH3CH2OH*": "O to 1 Rh", "CH3CHOH*": "C to 1 Rh; O to 1 Rh", "H*": "H to 3 Rh"}, "along_the_path": {"before": {"eV_against_the_top_on_the_structures_mesh": -0.66, "parting_C5–H7_Å": 1.11, "bonded": "O to 1 Rh"}, "top": {"eV_against_the_top_on_the_structures_mesh": 0.0, "parting_C5–H7_Å": 1.54, "bonded": "C to 1 Rh; H to 1 Rh"}, "after": {"eV_against_the_top_on_the_structures_mesh": -0.53, "parting_C5–H7_Å": 2.53, "bonded": "C to 1 Rh; H to 3 Rh"}}, "at_the_top": {"bonds_to_the_slab_Å": {"C5–Rh(s)": [2.35], "H7–Rh(s)": [1.67]}, "own_bonds_Å": {"C1–H2": 1.1, "C1–H3": 1.1, "C1–H4": 1.1, "C1–C5": 1.51, "C5–H6": 1.1, "C5–O8": 1.38, "O8–H9": 0.99}, "bader_charge_e": 0.08, "bader_charges_e": {"C1": 0.04, "H2": 0.03, "H3": 0.03, "H4": 0.02, "C5": 0.46, "H6": 0.06, "H7": -0.03, "O8": -1.06, "H9": 0.54}, "work_function_eV": {"clean": 5.43, "with_it": 5.0}, "d_band_centre_of_the_bonded_atoms_when_clean_eV": -1.77, "largest_move_of_a_slab_atom_Å": 0.12, "wavenumbers_cm-1": "813i 52 60 68 160 195 233 366 430 474 593 854 899 1002 1065 1146 1233 1336 1362 1415 1429 1689 2913 2934 3004 3021 3399", "structure_Å": "C1 0.00 0.00 3.35; H2 -0.26 0.33 4.37; H3 0.36 -1.04 3.40; H4 0.81 0.64 2.97; C5 -1.22 0.12 2.47; H6 -1.56 1.16 2.36; H7 -0.50 -0.62 1.33; O8 -2.21 -0.75 2.87; H9 -3.03 -0.55 2.37; Rh(s) -1.19 0.30 0.12"}}, "notes": ["No barrier was sought between the gas and its adsorbed state."], "run_times": ["a search for a fragment's poses with the learned potential PET-MAD (73 atoms): 533 s on 16 vCPUs (AMD EPYC).", "a search for a step's saddles with the learned potential PET-MAD (73 atoms): 843 s on 16 vCPUs (AMD EPYC).", "rev-vdW-DF2 search for a saddle and its ends in our DFT code, with the learned potential PET-MAD choosing the steps, 2 runs (73 atoms): 559 to 1,365 s each on 16 vCPUs (AMD EPYC).", "rev-vdW-DF2 relaxation of a slab in our DFT code (64 atoms): 27 s on 16 vCPUs (AMD EPYC).", "rev-vdW-DF2 single point on a slab in our DFT code, with a search for lower electronic states, 3 runs (64 to 73 atoms): 18 to 456 s each on 16 vCPUs (AMD EPYC).", "r²SCAN+rVV10 single point on a slab in our DFT code, with a search for lower electronic states, 2 runs (64 to 73 atoms): 101 to 227 s each on 16 vCPUs (AMD EPYC).", "optB88-vdW single point on a slab in our DFT code, with a search for lower electronic states, 2 runs (64 to 73 atoms): 40 to 79 s each on 16 vCPUs (AMD EPYC).", "RPBE single point on a slab in our DFT code, with a search for lower electronic states, 2 runs (64 to 73 atoms): 29 to 63 s each on 16 vCPUs (AMD EPYC).", "searches for saddles and their ends with a learned potential, and not DFT (73 atoms): 26 s on one shared H100.", "rev-vdW-DF2 force constants of an adsorbate by finite differences in our DFT code, 2 runs (73 atoms): 476 to 680 s each on 16 vCPUs (AMD EPYC)."]}